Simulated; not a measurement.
{"formula": "PbSeBr6", "space_group": "R-3", "property": "effective masses", "method": {"name": "r²SCAN+rVV10 without spin–orbit coupling or phonons, as the bare bands' conductivity masses, averaged over each edge's carriers at 300 K", "program": "The DFT code and BoltzTraP2 26.3.1", "known_error": "Without spin–orbit coupling, masses in compounds of Tl, Pb, Bi, Po or At can be far off, and in our tests on two lead chalcogenides were about four times the measured ones or more."}, "notes": ["A carrier's mass is the harmonic mean over directions.", "The distance to the next band is the least at one k-point, among the states within 0.1 eV of the edge.", "Spin–orbit coupling on its heavy atoms can change the masses markedly.", "Coordinates of k are in the reciprocal axes of the conventional cell.", "The remaining notes are on the crystal's structure and ground state.", "Without spin–orbit coupling, the gap in r²SCAN+rVV10 of a compound of Pb, Bi or Po can be far wider than the real one, as it is in PbTe and Bi₂Te₃.", "With spin–orbit coupling a gap in r²SCAN+rVV10 is usually too narrow, so it needn't be nearer the real one than the gap without."], "caution": "Some of these results are doubtful; see the notes after them.", "structure": {"cell": {"a": 6.749, "c": 18.904}, "sites": [["Pb", "3a", 0, 0, 0], ["Se", "3b", 0, 0, 0.5], ["Br", "18f", -0.0004, 0.3727, 0.089]], "relaxed_in": "r²SCAN+rVV10", "starting_structure": "a calculated one from the Alexandria database"}, "values": {"electron_mass_mₑ": 0.69, "electron_masses_by_direction_mₑ": {"in the ab plane": 0.62, "along c": 0.91}, "electron_density_of_states_mass_mₑ": 2.2, "effective_density_of_conduction_states_at_300_K_per_cm3": 8e+19, "conduction_bottom_at": "zone-boundary point k = (0, 0.5, 1)", "distance_to_the_next_conduction_band_eV": 0.25, "hole_mass_mₑ": 0.38, "hole_masses_by_direction_mₑ": {"in the ab plane": 0.4, "along c": 0.34}, "hole_density_of_states_mass_mₑ": 0.35, "effective_density_of_valence_states_at_300_K_per_cm3": 5.3e+18, "valence_top_at": "Γ", "distance_to_the_next_valence_band_eV": 0.58}, "ground_state": {"method": "r²SCAN+rVV10", "program": "dft", "energy_above_hull_meV_per_atom": 70, "magnetic_order": "none"}, "notes_on_the_results": {"notes": ["With spin–orbit coupling the conduction bottom is at Γ, so the electrons' masses may differ from these."]}, "run_times": {"this_property": ["r²SCAN+rVV10 single point with band energies, 2 runs (8 atoms, 50 k-points): 12 s (bands at 28 k-points) and 13 s (bands at 40 k-points) on 4 vCPUs (Intel Xeon).", "r²SCAN+rVV10 single point with band energies, 4 runs (8 atoms, 50 k-points): from 8 s (bands at 280 k-points) to 14 s (bands at 320 k-points) on 16 vCPUs (Intel Xeon), summing to 39 s.", "BoltzTraP2, band interpolation and Boltzmann transport (8 atoms, 4 bands, 573 irreducible k-points): 21 s on 4 vCPUs (Intel Xeon).", "Together these used 13 vCPU-minutes."]}}